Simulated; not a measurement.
{"formula": "Ba2Au7In", "space_group": "P-4m2", "property": "electric field gradients and quadrupole couplings", "method": {"name": "r²SCAN", "program": "dft", "known_error": "These runs use's own PAW data, which differ from the ground state's."}, "notes": ["The gradients are for atoms at rest. Vzz is the tensor's principal value of largest size. A coupling is the size of eQVzz/h, for the isotope's tabulated quadrupole moment Q (Stone, IAEA, INDC(NDS)-0833, 2021). A site's number counts its element's sites in the structure's order.", "Spin–orbit coupling is left out, which can move the gradients at and beside Au and In. In our tests it moved some heavy elements' by next to nothing, and Bi's in Bi₂Se₃ by over half."], "caution": "Some of these results are doubtful; see the notes after them.", "structure": {"cell": {"a": 4.552, "c": 11.951}, "sites": [["Ba", "2g", 0, 0.5, 0.2357], ["Au", "1a", 0, 0, 0], ["Au", "1b", 0.5, 0.5, 0], ["Au", "1c", 0.5, 0.5, 0.5], ["Au", "2g", 0, 0.5, 0.6381], ["Au", "2g", 0, 0.5, 0.8634], ["In", "1d", 0, 0, 0.5]], "relaxed_in": "r²SCAN", "starting_structure": "a calculated one from the Alexandria database"}, "values": {"sites": {"Ba": {"Vzz_1e21_V_per_m2": 3.55, "asymmetry": 0.68, "isotope": "137Ba", "quadrupole_coupling_size_MHz": 20.3, "highest_NQR_line_MHz": 10.9}, "Au1": {"Vzz_1e21_V_per_m2": 9.29, "asymmetry": 0.0, "Vzz_axis": "along c", "isotope": "197Au", "quadrupole_coupling_size_MHz": 123, "highest_NQR_line_MHz": 61.4}, "Au2": {"Vzz_1e21_V_per_m2": 10.3, "asymmetry": 0.0, "Vzz_axis": "along c", "isotope": "197Au", "quadrupole_coupling_size_MHz": 136, "highest_NQR_line_MHz": 68.0}, "Au3": {"Vzz_1e21_V_per_m2": 6.48, "asymmetry": 0.0, "Vzz_axis": "along c", "isotope": "197Au", "quadrupole_coupling_size_MHz": 85.8, "highest_NQR_line_MHz": 42.9}, "Au4": {"Vzz_1e21_V_per_m2": -18.2, "asymmetry": 0.07, "Vzz_axis": "along c (towards a neighbouring Au)", "isotope": "197Au", "quadrupole_coupling_size_MHz": 241, "highest_NQR_line_MHz": 121}, "Au5": {"Vzz_1e21_V_per_m2": -20.9, "asymmetry": 0.07, "Vzz_axis": "along c (towards a neighbouring Au)", "isotope": "197Au", "quadrupole_coupling_size_MHz": 276, "highest_NQR_line_MHz": 138}, "In": {"Vzz_1e21_V_per_m2": -6.91, "asymmetry": 0.0, "isotope": "115In", "quadrupole_coupling_size_MHz": 129, "highest_NQR_line_MHz": 21.5}}}, "ground_state": {"method": "r²SCAN", "program": "dft", "energy_above_hull_meV_per_atom": 36, "magnetic_order": "none"}, "notes_on_the_results": {"notes": ["By Löwdin's projections in the DFT code, Au2's d orbitals hold 9.78 electrons, and dxy + dx²−y² − (dxz + dyz)/2 − dz² is +0.02, with z along the axis of Vzz; Au4's d orbitals hold 9.70 electrons, and dxy + dx²−y² − (dxz + dyz)/2 − dz² is +0.01, with z along the axis of Vzz; Au5's d orbitals hold 9.73 electrons, and dxy + dx²−y² − (dxz + dyz)/2 − dz² is +0.01, with z along the axis of Vzz. These counts move charge from anions to cations, so they compare only between sites with like neighbours, and to about 0.03 electron. A positive imbalance makes Vzz more positive, but uneven p orbitals, which aren't counted, often outweigh it.", "The gradient at Au1, Au2, Au3, Au4 and Au5 is less sure than the known error says. Those of linear gold(I) were 11 to 38% too small, and those of square-planar gold(III) up to 1.9 mm/s off, most of all where the measured one is near zero.", "At Ba and In, a coarser mesh of k-points may change the gradient by up to a quarter, or by 0.04 × 10²¹ V/m² where it is small."]}, "run_times": {"this_property": ["r²SCAN single point with electric field gradients (10 atoms, 1,620 k-points): 2.0 min on 4 vCPUs (Intel Xeon).", "r²SCAN single point with electric field gradients on a coarser k-mesh as a check (10 atoms, 768 k-points): 77 s on 4 vCPUs (Intel Xeon).", "r²SCAN single point (10 atoms, 384 k-points): 1.7 min on 4 vCPUs (Intel Xeon).", "Together these used 20 vCPU-minutes."]}}